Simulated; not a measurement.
{"formula": "CaY2Se2S2", "space_group": "P2/m", "property": "surface energy and band edges", "of": {"face": "(1 0 -1)", "termination": "half a plane of YS2, with Se at 2.61 Å beneath it as cut"}, "method": {"name": "r²SCAN+rVV10 on a slab, with HSE06 for the band edges that are marked so", "program": "dft", "known_error": "In our tests on ten faces, ionisation energies were on average 0.4 eV off in HSE06 and 0.8 in r²SCAN, and up to 1.1 and 1.7 too low (MgO), and seven faces' affinities 0.3 and 0.4 eV off on average, and up to 0.9 and 1.2; the surface energy is untested."}, "notes": ["The band edges are the crystal's own, and leave out the face's states in the gap.", "The cut leaves half of one plane on each side, and a face that ends in a whole plane can have very different values.", "The cut breaks 2.9 Ca–S (2.80 Å), 2.9 Y–S (2.70 Å) and 2.9 Y–Se (2.86 Å) bonds per nm², for the two new faces together.", "The slab is bare and stoichiometric. A learned potential (PET-OMat) chose its cut and starting positions, from which r²SCAN+rVV10 relaxed it, with its middle held. A reconstruction may have been missed.", "The remaining notes are on the crystal's structure and ground state.", "The gap in r²SCAN+rVV10 is typically 20 to 30% too narrow, by our tests."], "values": {"surface_energy_J_per_m2": 0.66, "ionisation_energy_eV": 6.2, "electron_affinity_eV": 4.39, "ionisation_energy_hse06_eV": 6.55, "electron_affinity_hse06_eV": 4.2, "gap_at_face_eV": 1.13, "filled_surface_states_above_valence_top_eV": 0.68, "tensile_surface_stress_averaged_over_directions_N_per_m": 0.8, "outer_atoms_move_out_from_slab_middle_A": {"S": -0.03, "Y": -0.04}}, "structure": {"cell": {"a": 6.849, "b": 4.07, "c": 6.934, "beta": 105.11}, "sites": [["Ca", "1a", 0, 0, 0], ["Y", "1f", 0, 0.5, 0.5], ["Y", "1g", 0.5, 0, 0.5], ["Se", "2n", 0.2691, 0.5, 0.2457], ["S", "2m", 0.2228, 0, 0.7148]], "relaxed_in": "r²SCAN+rVV10", "starting_structure": "a calculated one, made by putting other elements into a structure from the Materials Project or the Crystallography Open Database and relaxing it with the learned potential PET-OMat", "slab": {"atoms": 56, "thickness_A": 21.9, "surface_cell": {"a": 4.07, "b": 16.76, "gamma": 90.0}}}, "ground_state": {"method": "r²SCAN+rVV10", "program": "dft", "energy_above_hull_meV_per_atom": 38, "magnetic_order": "none"}, "run_times": {"this_property": ["The learned potential PET-OMat, first guess at the structure, which DFT may not use (7 atoms): 7 s on 4 vCPUs (Intel Xeon).", "The learned potential PET-OMat, screening and relaxations of candidate slabs, 3 runs (at most 128 atoms): from 38 s (1 face) to 5.2 min (14 faces) on 16 vCPUs, summing to 6.5 min.", "r²SCAN+rVV10 relaxation in a fixed cell (28 atoms, 6 k-points, cell with vacuum, 4 steps): 50 s on 4 vCPUs (Intel Xeon 6975P-C).", "r²SCAN+rVV10 relaxation in a fixed cell, 5 runs (cell with vacuum): from 13 s (42 atoms, 4 k-points, 5 steps) to 51 s (56 atoms, 4 k-points, 5 steps) on 16 vCPUs, summing to 3.1 min.", "r²SCAN+rVV10 single point, 5 runs: from 8 s (14 atoms, 36 k-points) to 36 s (7 atoms, 81 k-points) on 4 vCPUs, summing to 2.1 min.", "r²SCAN+rVV10 single point, 7 runs (cell with vacuum): from 9 s (42 atoms, 9 k-points) to 51 s (56 atoms, 10 k-points) on 16 vCPUs, summing to 2.9 min.", "r²SCAN+rVV10 single point with band energies, 3 runs (cell with vacuum): from 25 s (42 atoms, 9 k-points, bands at 16 k-points) to 63 s (42 atoms, 9 k-points, bands at 20 k-points) on 16 vCPUs, summing to 2.2 min.", "r²SCAN+rVV10 single point with band energies, 2 runs (7 atoms, bands at 1 k-point): 8 s (45 k-points) and 11 s (54 k-points) on 4 vCPUs (Intel Xeon).", "HSE06 single point with band energies (7 atoms, 54 k-points, bands at 3 k-points): 14 s on 16 vCPUs (Intel Xeon).", "HSE06 single point, 3 runs (cell with vacuum): from 54 s (28 atoms, 4 k-points) to 89 s (42 atoms, 3 k-points) on 16 vCPUs (Intel Xeon), summing to 3.9 min.", "Together these used 5.2 vCPU-hours.", "These runs were for 3 cuts of its faces together."]}}